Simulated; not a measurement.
{"formula": "Ba2InSbSe5", "space_group": "Cmc2_1", "property": "relaxed structure and ground state", "method": {"name": "PBE+D3", "program": "dft", "in_general": "The crystal is relaxed with density functional theory in a plane-wave PAW code, using PBE+D3, with spin. That is PBE, a GGA functional, with the D3(BJ) correction for dispersion forces. DFT starts from a learned potential's guess (PET-MAD or PET-OMat) where that lies near the starting structure, and from the starting structure too where the guess goes far. A few collinear magnetic orders are tried wherever a moment survives, and the relaxation keeps the starting symmetry unless such an order lowers it. All this is at 0 K, for perfectly ordered crystals, without zero-point energy, spin–orbit coupling or a Hubbard U."}, "structure": {"cell": {"a": 4.293, "b": 18.938, "c": 13.063}, "sites": [["Ba", "4a", 0, 0.114, 0], ["Ba", "4a", 0, 0.1294, 0.3769], ["In", "4a", 0, 0.4394, 0.2412], ["Sb", "4a", 0, 0.2171, 0.6658], ["Se", "4a", 0, 0.0457, 0.6266], ["Se", "4a", 0, 0.2839, 0.0231], ["Se", "4a", 0, 0.3091, 0.3223], ["Se", "4a", 0, 0.3561, 0.6861], ["Se", "4a", 0, 0.4961, 0.9142]], "relaxed_in": "PBE+D3", "starting_structure": "a measured one from the Crystallography Open Database", "before_relaxation": {"space_group": "Cmc2_1", "cell": {"a": 4.305, "b": 18.968, "c": 13.034}, "sites": [["Ba", "4a", 0, 0.1133, 0], ["Ba", "4a", 0, 0.128, 0.3789], ["In", "4a", 0, 0.4389, 0.238], ["Sb", "4a", 0, 0.2205, 0.6642], ["Se", "4a", 0, 0.0442, 0.6281], ["Se", "4a", 0, 0.2834, 0.0225], ["Se", "4a", 0, 0.3099, 0.3173], ["Se", "4a", 0, 0.3561, 0.6868], ["Se", "4a", 0, 0.4982, 0.9101]]}}, "values": {"volume_Å3_per_atom": 29.5, "density_g_per_cm3": 5.67, "formation_energy_eV_per_atom": -1.219, "band_gap_eV": 0.78, "least_direct_gap_eV": 1.22, "magnetic_order": "none"}, "measured": ["Measured at 153 K: a = 4.305 Å, b = 18.968 Å and c = 13.034 Å (Hao et al., Journal of Solid State Chemistry, 2012; COD 1562734). The relaxed volume is 0.2% smaller. In the measured cell, the relaxed fractional coordinates put every atom within 0.07 Å of its measured place."], "notes_on_the_results": {"notes": ["Relaxed Ba₂InSbSe₅: space group Cmc2_1, 18 atoms in the primitive cell, 29.50 Å³ per atom, 5.67 g/cm³", "Neighbours: Ba1 and Ba2 have 8 Se at 3.23 to 3.63 Å. In has 4 Se (1 at 2.57, 2 at 2.63 and 1 at 2.69 Å) [InSe₄ tetrahedron, angles 95 to 117°]. Sb has 6 Se at 2.65 to 3.29 Å [SbSe₆ octahedron, uneven bonds, angles 84 to 98°]. Se1 has 2 In at 2.63 Å (109° apart), 1 Sb at 3.29 Å and 2 Ba at 3.45 and 3.63 Å. Se2 has 2 Sb at 2.84 Å (98° apart) and 3 Ba (1 at 3.23 and 2 at 3.31 Å). Se3 has 1 In at 2.69 Å, 2 Sb at 3.01 Å and 3 Ba at 3.48 Å. Se4 has 1 Sb at 2.65 Å and 4 Ba (2 at 3.29 and 2 at 3.30 Å). Se5 has 1 In at 2.57 Å and 4 Ba (2 at 3.24 and 2 at 3.29 Å). The shortest In–Sb distance is 3.79 Å.", "Formation energy: −1.219 eV per atom, from bcc Ba (space group Im-3m), fcc In (space group Fm-3m, not its usual form), rhombohedral Sb (space group R-3m) and trigonal Se (space group P3_121).", "Magnetism: no moments survive from a start with parallel spins.", "Band gap (PBE+D3): 0.78 eV, indirect, from a point near k = (0.27, 1, 0) to Γ. The least direct gap is 1.22 eV, at Γ. Here k is in the reciprocal axes of the conventional cell."]}, "run_times": {"this_calculation": ["PBE+D3 single point, 2 runs (18 atoms): 76 s (20 k-points, spin-polarised) and 2.4 min (80 k-points) on 4 vCPUs (Intel Xeon).", "PBE+D3 relaxation (18 atoms, 40 k-points, 8 steps): 17 s on 16 vCPUs (AMD EPYC).", "PBE+D3 single point with band energies (18 atoms, 80 k-points, bands at 69 k-points): 31 s on 16 vCPUs (AMD EPYC).", "PBE+D3 single point with band energies (18 atoms, 80 k-points, bands at 11 k-points): 1.9 min on 4 vCPUs (Intel Xeon).", "s-dftd3, D3 dispersion energies at several volumes (18 atoms): 1 s on 4 vCPUs (AMD EPYC).", "Together these used 35 vCPU-minutes."]}}